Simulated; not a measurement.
{"formula": "SrTe2F10", "space_group": "C2/c", "property": "infrared spectrum", "method": {"name": "r²SCAN+rVV10, from the harmonic vibrations at Γ and the Born charges, with the response to a field in r²SCAN", "program": "dft", "known_error": "In our tests of r²SCAN on 200 measured infrared and Raman lines of 41 crystals, half of the frequencies were within 1.6% and nine in ten within 7%, soft ones worst, but no intensity was compared with a measurement."}, "notes": ["By symmetry, the optical modes are 19Ag + 20Bg, seen in Raman spectra alone; and 18Au + 18Bu, seen in infrared spectra alone.", "Only a few kinds of bond are examined in naming a mode's motion, so it may also stretch others.", "The lines are at their harmonic, transverse frequencies. Stability away from Γ wasn't calculated. Intensities are areas, averaged over directions and for a mole of the formula as it's written. A relative one has the largest as 100, and is null where symmetry forbids the line. Brackets give the direction of the field that is absorbed. Only the main shares of the kinetic energy are given.", "The values leave out spin–orbit coupling.", "The remaining notes are on the crystal's structure and ground state.", "The gap of a halide in r²SCAN+rVV10 is typically 25 to 35% too narrow, by our tests."], "caution": "Some of these results are doubtful; see the notes after them.", "structure": {"cell": {"a": 16.938, "b": 4.642, "c": 9.758, "beta": 110.91}, "sites": [["Sr", "4e", 0, 0.0509, 0.25], ["Te", "8f", 0.1578, 0.4648, 0.5598], ["F", "8f", 0.0587, 0.251, 0.5502], ["F", "8f", 0.0692, 0.4181, 0.8636], ["F", "8f", 0.1055, 0.2657, 0.1567], ["F", "8f", 0.1653, 0.1006, 0.4532], ["F", "8f", 0.2019, 0.2629, 0.7459]], "relaxed_in": "r²SCAN+rVV10", "starting_structure": "a calculated one from the Open Quantum Materials Database"}, "values": {"infrared_active_lines": 36, "strongest_line_cm-1": 394, "its_intensity_km_per_mol": 474, "total_intensity_km_per_mol": 3966, "highest_polar_longitudinal_frequency_cm-1": 634, "lines": [{"frequency_cm-1": 43, "symmetry": "Ag", "relative_intensity": null, "raman_active": true, "kinetic_energy": "Te 45%, F 39%, Sr 16%", "motion": "shifts TeF₅ groups"}, {"frequency_cm-1": 44, "symmetry": "Bg", "relative_intensity": null, "raman_active": true, "kinetic_energy": "Te 47%, F 30%, Sr 23%", "motion": "shifts TeF₅ groups"}, {"frequency_cm-1": 56, "symmetry": "Au (∥ b)", "relative_intensity": 0, "raman_active": false, "kinetic_energy": "F 75%, Te 25%"}, {"frequency_cm-1": 61, "symmetry": "Bu (⊥ b)", "relative_intensity": 10, "raman_active": false, "kinetic_energy": "F 60%, Te 25%, Sr 15%"}, {"frequency_cm-1": 66, "symmetry": "Ag", "relative_intensity": null, "raman_active": true, "kinetic_energy": "F 71%, Te 25%", "motion": "shifts TeF₅ groups"}, {"frequency_cm-1": 67, "symmetry": "Bg", "relative_intensity": null, "raman_active": true, "kinetic_energy": "Te 57%, F 39%", "motion": "shifts TeF₅ groups"}, {"frequency_cm-1": 71, "symmetry": "Bu (⊥ b)", "relative_intensity": 4, "raman_active": false, "kinetic_energy": "F 59%, Te 34%", "motion": "shifts TeF₅ groups"}, {"frequency_cm-1": 75, "symmetry": "Bg", "relative_intensity": null, "raman_active": true, "kinetic_energy": "Te 43%, Sr 38%, F 19%", "motion": "shifts TeF₅ groups"}, {"frequency_cm-1": 78, "symmetry": "Au (∥ b)", "relative_intensity": 3, "raman_active": false, "kinetic_energy": "F 53%, Te 28%, Sr 20%", "motion": "shifts TeF₅ groups"}, {"frequency_cm-1": 90, "symmetry": "Bu (⊥ b)", "relative_intensity": 29, "raman_active": false, "kinetic_energy": "Sr 56%, F 39%"}, {"frequency_cm-1": 95, "symmetry": "Ag", "relative_intensity": null, "raman_active": true, "kinetic_energy": "F 61%, Te 33%"}, {"frequency_cm-1": 97, "symmetry": "Au (∥ b)", "relative_intensity": 0, "raman_active": false, "kinetic_energy": "F 85%", "motion": "turns TeF₅ groups"}, {"frequency_cm-1": 100, "symmetry": "Bg", "relative_intensity": null, "raman_active": true, "kinetic_energy": "F 72%, Sr 27%", "motion": "turns TeF₅ groups"}, {"frequency_cm-1": 105, "symmetry": "Bg", "relative_intensity": null, "raman_active": true, "kinetic_energy": "F 89%", "motion": "turns TeF₅ groups"}, {"frequency_cm-1": 105, "symmetry": "Ag", "relative_intensity": null, "raman_active": true, "kinetic_energy": "Sr 63%, F 28%"}, {"frequency_cm-1": 109, "symmetry": "Bu (⊥ b)", "relative_intensity": 6, "raman_active": false, "kinetic_energy": "F 63%, Sr 31%"}, {"frequency_cm-1": 112, "symmetry": "Au (∥ b)", "relative_intensity": 12, "raman_active": false, "kinetic_energy": "Sr 35%, Te 33%, F 32%"}, {"frequency_cm-1": 114, "symmetry": "Bg", "relative_intensity": null, "raman_active": true, "kinetic_energy": "Sr 56%, F 33%"}, {"frequency_cm-1": 115, "symmetry": "Ag", "relative_intensity": null, "raman_active": true, "kinetic_energy": "Te 53%, F 46%", "motion": "shifts TeF₅ groups"}, {"frequency_cm-1": 132, "symmetry": "Ag", "relative_intensity": null, "raman_active": true, "kinetic_energy": "F 84%", "motion": "turns TeF₅ groups"}, {"frequency_cm-1": 134, "symmetry": "Bg", "relative_intensity": null, "raman_active": true, "kinetic_energy": "F 93%", "motion": "turns TeF₅ groups"}, {"frequency_cm-1": 138, "symmetry": "Au (∥ b)", "relative_intensity": 8, "raman_active": false, "kinetic_energy": "F 44%, Te 30%, Sr 26%"}, {"frequency_cm-1": 138, "symmetry": "Ag", "relative_intensity": null, "raman_active": true, "kinetic_energy": "F 93%", "motion": "turns TeF₅ groups"}, {"frequency_cm-1": 138, "symmetry": "Bu (⊥ b)", "relative_intensity": 12, "raman_active": false, "kinetic_energy": "F 78%, Sr 20%", "motion": "turns TeF₅ groups"}, {"frequency_cm-1": 141, "symmetry": "Au (∥ b)", "relative_intensity": 4, "raman_active": false, "kinetic_energy": "F 83%, Te 17%", "motion": "turns TeF₅ groups"}, {"frequency_cm-1": 156, "symmetry": "Bg", "relative_intensity": null, "raman_active": true, "kinetic_energy": "F 40%, Sr 34%, Te 26%"}, {"frequency_cm-1": 170, "symmetry": "Bu (⊥ b)", "relative_intensity": 5, "raman_active": false, "kinetic_energy": "F 59%, Sr 28%", "motion": "turns TeF₅ groups"}, {"frequency_cm-1": 173, "symmetry": "Ag", "relative_intensity": null, "raman_active": true, "kinetic_energy": "F 84%, Te 16%", "motion": "bends TeF₅ groups"}, {"frequency_cm-1": 180, "symmetry": "Bu (⊥ b)", "relative_intensity": 1, "raman_active": false, "kinetic_energy": "F 91%", "motion": "bends TeF₅ groups"}, {"frequency_cm-1": 184, "symmetry": "Bg", "relative_intensity": null, "raman_active": true, "kinetic_energy": "F 95%", "motion": "bends TeF₅ groups"}, {"frequency_cm-1": 185, "symmetry": "Au (∥ b)", "relative_intensity": 7, "raman_active": false, "kinetic_energy": "F 96%", "motion": "bends TeF₅ groups"}, {"frequency_cm-1": 188, "symmetry": "Ag", "relative_intensity": null, "raman_active": true, "kinetic_energy": "F 88%", "motion": "bends TeF₅ groups"}, {"frequency_cm-1": 206, "symmetry": "Bu (⊥ b)", "relative_intensity": 4, "raman_active": false, "kinetic_energy": "F 87%", "motion": "bends TeF₅ groups"}, {"frequency_cm-1": 216, "symmetry": "Bg", "relative_intensity": null, "raman_active": true, "kinetic_energy": "F 97%", "motion": "bends TeF₅ groups"}, {"frequency_cm-1": 222, "symmetry": "Au (∥ b)", "relative_intensity": 0, "raman_active": false, "kinetic_energy": "F 98%", "motion": "bends TeF₅ groups"}, {"frequency_cm-1": 227, "symmetry": "Au (∥ b)", "relative_intensity": 0, "raman_active": false, "kinetic_energy": "F 92%", "motion": "bends TeF₅ groups"}, {"frequency_cm-1": 231, "symmetry": "Ag", "relative_intensity": null, "raman_active": true, "kinetic_energy": "F 99%", "motion": "bends TeF₅ groups"}, {"frequency_cm-1": 235, "symmetry": "Bu (⊥ b)", "relative_intensity": 4, "raman_active": false, "kinetic_energy": "F 98%", "motion": "bends TeF₅ groups"}, {"frequency_cm-1": 237, "symmetry": "Bg", "relative_intensity": null, "raman_active": true, "kinetic_energy": "F 98%", "motion": "bends TeF₅ groups"}, {"frequency_cm-1": 240, "symmetry": "Au (∥ b)", "relative_intensity": 2, "raman_active": false, "kinetic_energy": "F 98%", "motion": "bends TeF₅ groups"}, {"frequency_cm-1": 250, "symmetry": "Bg", "relative_intensity": null, "raman_active": true, "kinetic_energy": "F 98%", "motion": "bends TeF₅ groups"}, {"frequency_cm-1": 259, "symmetry": "Bu (⊥ b)", "relative_intensity": 31, "raman_active": false, "kinetic_energy": "F 77%, Te 23%", "motion": "bends TeF₅ groups"}, {"frequency_cm-1": 267, "symmetry": "Ag", "relative_intensity": null, "raman_active": true, "kinetic_energy": "F 98%", "motion": "bends TeF₅ groups"}, {"frequency_cm-1": 276, "symmetry": "Ag", "relative_intensity": null, "raman_active": true, "kinetic_energy": "F 77%, Te 22%", "motion": "bends TeF₅ groups"}, {"frequency_cm-1": 279, "symmetry": "Au (∥ b)", "relative_intensity": 17, "raman_active": false, "kinetic_energy": "F 76%, Te 24%", "motion": "bends TeF₅ groups"}, {"frequency_cm-1": 280, "symmetry": "Bu (⊥ b)", "relative_intensity": 4, "raman_active": false, "kinetic_energy": "F 86%", "motion": "bends TeF₅ groups"}, {"frequency_cm-1": 289, "symmetry": "Bg", "relative_intensity": null, "raman_active": true, "kinetic_energy": "F 71%, Te 25%", "motion": "bends TeF₅ groups"}, {"frequency_cm-1": 337, "symmetry": "Bu (⊥ b)", "relative_intensity": 66, "raman_active": false, "kinetic_energy": "F 84%, Te 16%", "motion": "bends TeF₅ groups"}, {"frequency_cm-1": 340, "symmetry": "Au (∥ b)", "relative_intensity": 43, "raman_active": false, "kinetic_energy": "F 88%", "motion": "bends TeF₅ groups"}, {"frequency_cm-1": 345, "symmetry": "Ag", "relative_intensity": null, "raman_active": true, "kinetic_energy": "F 83%, Te 17%", "motion": "bends TeF₅ groups"}, {"frequency_cm-1": 348, "symmetry": "Bu (⊥ b)", "relative_intensity": 54, "raman_active": false, "kinetic_energy": "F 84%, Te 16%", "motion": "bends TeF₅ groups"}, {"frequency_cm-1": 348, "symmetry": "Bg", "relative_intensity": null, "raman_active": true, "kinetic_energy": "F 84%, Te 15%", "motion": "bends TeF₅ groups"}, {"frequency_cm-1": 360, "symmetry": "Bg", "relative_intensity": null, "raman_active": true, "kinetic_energy": "F 88%", "motion": "bends TeF₅ groups"}, {"frequency_cm-1": 362, "symmetry": "Au (∥ b)", "relative_intensity": 12, "raman_active": false, "kinetic_energy": "F 93%", "motion": "bends TeF₅ groups"}, {"frequency_cm-1": 367, "symmetry": "Ag", "relative_intensity": null, "raman_active": true, "kinetic_energy": "F 94%", "motion": "bends TeF₅ groups"}, {"frequency_cm-1": 394, "symmetry": "Bu (⊥ b)", "relative_intensity": 100, "raman_active": false, "kinetic_energy": "F 94%", "motion": "stretches Te–F antisymmetrically"}, {"frequency_cm-1": 400, "symmetry": "Bg", "relative_intensity": null, "raman_active": true, "kinetic_energy": "F 92%", "motion": "stretches Te–F antisymmetrically"}, {"frequency_cm-1": 425, "symmetry": "Bu (⊥ b)", "relative_intensity": 86, "raman_active": false, "kinetic_energy": "F 90%", "motion": "stretches Te–F antisymmetrically"}, {"frequency_cm-1": 428, "symmetry": "Au (∥ b)", "relative_intensity": 97, "raman_active": false, "kinetic_energy": "F 92%", "motion": "stretches Te–F antisymmetrically"}, {"frequency_cm-1": 435, "symmetry": "Ag", "relative_intensity": null, "raman_active": true, "kinetic_energy": "F 91%", "motion": "stretches Te–F antisymmetrically"}, {"frequency_cm-1": 444, "symmetry": "Bg", "relative_intensity": null, "raman_active": true, "kinetic_energy": "F 91%", "motion": "stretches Te–F antisymmetrically"}, {"frequency_cm-1": 462, "symmetry": "Ag", "relative_intensity": null, "raman_active": true, "kinetic_energy": "F 95%", "motion": "stretches Te–F antisymmetrically"}, {"frequency_cm-1": 488, "symmetry": "Au (∥ b)", "relative_intensity": 18, "raman_active": false, "kinetic_energy": "F 99%", "motion": "stretches Te–F antisymmetrically"}, {"frequency_cm-1": 495, "symmetry": "Ag", "relative_intensity": null, "raman_active": true, "kinetic_energy": "F 96%", "motion": "stretches Te–F antisymmetrically"}, {"frequency_cm-1": 497, "symmetry": "Bg", "relative_intensity": null, "raman_active": true, "kinetic_energy": "F 91%", "motion": "stretches Te–F antisymmetrically"}, {"frequency_cm-1": 498, "symmetry": "Bu (⊥ b)", "relative_intensity": 16, "raman_active": false, "kinetic_energy": "F 96%", "motion": "stretches Te–F antisymmetrically"}, {"frequency_cm-1": 507, "symmetry": "Bu (⊥ b)", "relative_intensity": 67, "raman_active": false, "kinetic_energy": "F 95%", "motion": "stretches Te–F antisymmetrically"}, {"frequency_cm-1": 510, "symmetry": "Au (∥ b)", "relative_intensity": 51, "raman_active": false, "kinetic_energy": "F 95%", "motion": "stretches Te–F antisymmetrically"}, {"frequency_cm-1": 520, "symmetry": "Ag", "relative_intensity": null, "raman_active": true, "kinetic_energy": "F 87%", "motion": "stretches Te–F antisymmetrically"}, {"frequency_cm-1": 533, "symmetry": "Bg", "relative_intensity": null, "raman_active": true, "kinetic_energy": "F 92%", "motion": "stretches Te–F antisymmetrically"}, {"frequency_cm-1": 552, "symmetry": "Au (∥ b)", "relative_intensity": 2, "raman_active": false, "kinetic_energy": "F 78%, Te 22%", "motion": "stretches Te–F antisymmetrically"}, {"frequency_cm-1": 588, "symmetry": "Au (∥ b)", "relative_intensity": 5, "raman_active": false, "kinetic_energy": "F 88%", "motion": "stretches Te–F"}, {"frequency_cm-1": 595, "symmetry": "Bu (⊥ b)", "relative_intensity": 56, "raman_active": false, "kinetic_energy": "F 90%", "motion": "stretches Te–F symmetrically"}, {"frequency_cm-1": 614, "symmetry": "Ag", "relative_intensity": null, "raman_active": true, "kinetic_energy": "F 87%", "motion": "stretches Te–F"}, {"frequency_cm-1": 621, "symmetry": "Bg", "relative_intensity": null, "raman_active": true, "kinetic_energy": "F 87%", "motion": "stretches Te–F"}]}, "ground_state": {"method": "r²SCAN+rVV10", "program": "dft", "energy_above_hull_meV_per_atom": 0, "magnetic_order": "none"}, "notes_on_the_results": {"notes": ["The second strongest line, at 428 cm⁻¹, is 97% as strong as the strongest, so a small error could make them change places.", "The Born charges, as means over directions and each element's atoms, are 2.72 for Sr, 4.36 for Te and −1.14 for F. A line's dipole needn't follow from the mean Born charges, since their principal values run from 3.40 to 4.93 for Te and from −2.34 to −0.54 for F."]}, "run_times": {"this_property": ["r²SCAN+rVV10 finite-difference Γ-point phonons with their ground state (26 atoms, 36 k-points): 4.2 min on 16 vCPUs (Intel Xeon).", "r²SCAN DFPT permittivity and Born charges with their ground state (26 atoms, 36 k-points, further k-points of its own for the field's response): 22 s on 16 vCPUs (AMD EPYC).", "Together these used 73 vCPU-minutes."]}}